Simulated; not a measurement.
{"formula": "Bi2Te2S", "space_group": "R-3m", "property": "core-level binding energy in X-ray photoemission", "of": {"line": "S 2p3/2"}, "method": {"name": "HSE06 without the valence electrons' spin–orbit coupling, with a core electron taken out of one atom in a supercell of 45 atoms, and the valence electrons relaxed (ΔSCF)", "program": "dft", "known_error": "In our tests without moments, this calculation in HSE06 missed 25 measured lines of B to Ti by 0.45 eV on average, mostly on the low side."}, "notes": ["The hole leaves the supercell charged. The DFT code adds 0.11 eV for its periodic images, with the electrons' permittivity of 12.6 to 20.3 that it gives in r²SCAN.", "Counted from the valence band's top, an energy tells as much of that top as of the atom's charge, and a spectrum that is counted from the Fermi level would lie higher.", "If the valence band's top is mainly of the p states of Te, spin–orbit coupling would raise it, and the energy with it, by tenths of an eV.", "The energies are the calculation's own, with no measured line to set their scale. In the supercell, the DFT code's search for a lower state of the electrons was off. Satellites, vibrations and surfaces are left out.", "The remaining notes are on the crystal's structure and ground state.", "The ground state's two gaps alone don't show whether spin–orbit coupling has inverted the bands.", "Without spin–orbit coupling, the gap in r²SCAN+rVV10 of a compound of Pb, Bi or Po can be far wider than the real one, as it is in PbTe and Bi₂Te₃.", "With spin–orbit coupling a gap in r²SCAN+rVV10 is usually too narrow, unless the bands are inverted, so it needn't be nearer the real one than the gap without."], "caution": "The crystal's structure or ground state is in some doubt; see the notes after the results.", "values": {"binding_energy_from_the_valence_band_top_eV": 160.15, "counted_from": "the valence band's top"}, "structure": {"cell": {"a": 4.256, "c": 30.538}, "sites": [["Bi", "6c", 0, 0, 0.3901], ["Te", "6c", 0, 0, 0.2185], ["S", "3a", 0, 0, 0]], "relaxed_in": "r²SCAN+rVV10", "starting_structure": "a measured one from the Crystallography Open Database"}, "ground_state": {"method": "r²SCAN+rVV10", "program": "dft", "energy_above_hull_meV_per_atom": 0, "magnetic_order": "none"}, "notes_on_the_results": {"notes": ["The same calculation in plain r²SCAN gives 162.36 eV. Part of that difference is the core's own, and alike in all of the element's crystals.", "The remaining notes are on the crystal's structure and ground state.", "Learned potentials relaxed some other structures of this formula and put them higher, and DFT didn't calculate them, so one may still be lower."]}, "run_times": {"this_property": ["HSE06 single point (5 atoms, 54 k-points): 12 s on 16 vCPUs (AMD EPYC).", "r²SCAN DFPT permittivity and Born charges with their ground state (5 atoms, 256 k-points, 256-point k-mesh for the density and further k-points of its own for the field's response): 33 s on 16 vCPUs (AMD EPYC).", "pydefect, image-charge correction: 2 s on 4 vCPUs (AMD EPYC).", "HSE06 ΔSCF core-level binding energy from a ground state and a spin-polarised core-hole run (45 atoms, 6 k-points): 21 min on 32 vCPUs (Intel Xeon).", "r²SCAN+rVV10 single point (5 atoms, 54 k-points): 5 s on 4 vCPUs (AMD EPYC).", "r²SCAN single point (5 atoms, 54 k-points): 4 s on 4 vCPUs (AMD EPYC).", "r²SCAN ΔSCF core-level binding energy from a ground state and a spin-polarised core-hole run (45 atoms, 6 k-points): 75 s on 16 vCPUs (AMD EPYC).", "Together these used 12 vCPU-hours."]}}